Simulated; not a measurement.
{"formula": "Cs3Sb2Br9", "space_group": "P-3m1", "property": "lattice thermal conductivity", "of": {"temperature_K": 600}, "method": {"name": "the phonons' Boltzmann equation with three-phonon, four-phonon and isotope scattering, and wave-like tunnelling between branches, on forces from r²SCAN+rVV10", "program": "The DFT code, phono3py 4.13 and FourPhonon 1.3, with our own scripts for the force constants", "known_error": "In our tests near 300 K, some in PBEsol, crystals that were too anharmonic for this method or had imaginary modes came out at 0.3 to 4 times the measured value."}, "notes": ["An element's sites are numbered in the order in which the structure lists them.", "Wavevectors q are in the reciprocal axes of the conventional cell.", "The values leave out spin–orbit coupling.", "The remaining notes are on the crystal's structure and ground state.", "The gap of a halide in r²SCAN+rVV10 is typically 25 to 35% too narrow, by our tests.", "With spin–orbit coupling a gap in r²SCAN+rVV10 is usually too narrow, so it needn't be nearer the real one than the gap without."], "caution": "Some of these results are doubtful; see the notes after them.", "structure": {"cell": {"a": 7.829, "c": 9.668}, "sites": [["Cs", "1a", 0, 0, 0], ["Cs", "2d", "1/3", "2/3", 0.3305], ["Sb", "2d", "1/3", "2/3", 0.8087], ["Br", "3e", 0.5, 0, 0], ["Br", "6i", 0.1676, 0.8324, 0.6602]], "relaxed_in": "r²SCAN+rVV10", "starting_structure": "a measured one from the Crystallography Open Database"}, "values": {"conductivity_W_per_m_K": null}, "ground_state": {"method": "r²SCAN+rVV10", "program": "dft", "energy_above_hull_meV_per_atom": 0, "magnetic_order": "none"}, "notes_on_the_results": {"notes": ["The conductivity isn't settled, since in displacements as large as thermal motion's at 600 K the cubic forces are 38.8% of the harmonic ones, and we trust force constants of the lattice at rest only up to 30%. The fitted force constants give no imaginary phonon.", "Its phonons' widths are on average 37.5% of their frequencies, counting none as over 100%, where we trust this perturbation theory only up to 8%. Without four-phonon scattering, whose calculated rates are unsure once they are so high, the mean width would be 17.8%. The solution itself came to 0.19 W/(m K), as a mean over directions. That and the figures below may be far off, and count as no values. In our tests, crystals that were too anharmonic mostly came out at 0.4 to 0.9 times their measured conductivities, but CuI at 4 times. The force constants were fitted to the forces in 86 randomly displaced supercells, with Born charges found by perturbation theory with r²SCAN.", "By direction, the solution came to 0.19 W/(m K) in the plane of a and b, and 0.20 along c.", "The heat capacity is 1.13 MJ/(m³ K). In displacements as large as classical thermal motion's, the cubic forces are 39% of the harmonic ones. The strongest bonds set that figure, which says little of a loosely held atom. Over all the modes, most of which carry little heat, the phonons' widths are on average 37.5% of their frequencies, and would be 17.8% without four-phonon scattering. Four-phonon collisions make 40% of the scattering of those that carry the heat.", "Half of the heat is carried by phonons below 28 cm⁻¹, and nine tenths below 183, in a spectrum that reaches 209 and whose widest gap runs from 107 to 124. Half is carried by free paths of over 0.59 nm, in modes that hold 2.5% of the heat capacity. Half is carried by phonons that are faster than 1.2 km/s, and half by those that live longer than 0.54 ps. These medians follow whichever modes still carry the heat, so more scattering can raise them.", "By frequency, in steps of 20 cm⁻¹ from zero, the shares of the heat are 40, 18, 6, 5, 2, 1, 3, 6, 7 and 11%, with 3% above 200. By branch, counted from the lowest at each wavevector, the first 6 carry 16, 19, 13, 3, 1 and 2%, and the other 36 together 46%.", "These are the 8 modes with the largest shares of the heat on this mesh of 567 wavevectors, each with its number of equivalent wavevectors, its frequency, speed and lifetime, and their joint share: branch 3 at q = (1/9, 0, 0), ×6, 13 cm⁻¹, 2.3 km/s, 3.1 ps, 5.0%; branch 2 at q = (1/9, 0, 0), ×6, 7 cm⁻¹, 1.4 km/s, 7.7 ps, 4.2%; branch 1 at q = (1/9, 0, 0), ×6, 7 cm⁻¹, 1.3 km/s, 6.7 ps, 3.3%; branch 3 at q = (0, 1/9, 1/7), ×6, 17 cm⁻¹, 2.2 km/s, 1.5 ps, 1.9%; branch 2 at q = (0, 1/9, 1/7), ×6, 11 cm⁻¹, 1.4 km/s, 3.3 ps, 1.6%; branch 1 at q = (1/9, 0, 1/7), ×6, 9 cm⁻¹, 1.2 km/s, 4.2 ps, 1.6%; branch 2 at q = (1/9, 0, 1/7), ×6, 10 cm⁻¹, 1.4 km/s, 3.2 ps, 1.5%; branch 1 at q = (0, 1/9, 1/7), ×6, 10 cm⁻¹, 1.4 km/s, 3.2 ps, 1.5%. The modes nearest Γ also stand for the longer waves that the mesh misses, so their shares, and those of the lowest frequencies, depend on the mesh. The four-phonon rates are sampled at random, so the lifetime and share of a mode that is scattered mostly that way can be far off.", "It would be 25% higher without four-phonon scattering, the same with one isotope of each element, and the same by relaxation times, which treat every collision as resisting the flow. Tunnelling between modes gives 72% of it, or 0.14 W/(m K), which is left out of the shares of the heat above. Our own correction for the longest sound waves, which phono3py's mesh samples poorly, gives 3% of the conductivity. In grains of 100 nm, whose walls scatter every phonon, it is 0.19 W/(m K), or 100% as much. That includes 0.14 W/(m K) of tunnelling, which was calculated again with the walls' scattering added to the modes' widths. Of the heat in those grains, tunnelling aside, half is carried below 29 cm⁻¹ and nine tenths below 183, and the lowest three branches carry 46%. With tunnelling, the conductivity within such a grain is 0.19 W/(m K) along a, 0.19 along b and 0.20 along c. Tunnelling isn't calculated again for the mean values without four-phonon scattering and with one isotope of each element, but is held at 0.14 W/(m K).", "By the fitted force constants, the lowest optical mode at Γ is 25 cm⁻¹, with 89% of its kinetic energy on Br (59% on Br1 and 30% on Br2) and 11% on Cs; and the lowest mode of the waves that double the cell, at A, is 16 cm⁻¹, moving the atoms mostly perpendicular to c, with 62% of its kinetic energy on Br (52% on Br1), 26% on Cs (16% on Cs1) and 12% on Sb. Under 40 cm⁻¹ the fit can be off by tens of cm⁻¹, and can hide a weak instability. A mode can be low because its atoms are heavy, so these shares needn't show which atom is held most loosely.", "At 600 K its phonons are strongly damped. Heat then also shifts their frequencies, which is left out, and can change the value by a third or more.", "A separate calculation of its harmonic spectrum, by frozen waves, found no imaginary mode at its own wavevectors."]}, "run_times": {"this_property": ["Drawing of randomly displaced supercells: 1 s on 4 vCPUs (AMD EPYC).", "r²SCAN+rVV10 single point, 74 runs: from 6 s (56 atoms, 2 k-points) to 19 s (70 atoms, 4 k-points) on 16 vCPUs (AMD EPYC), summing to 12 min.", "r²SCAN+rVV10 single point, 16 runs: from 13 s (42 atoms, 1 k-point) to 20 s (56 atoms, 1 k-point) on 4 vCPUs (AMD EPYC), summing to 4.3 min.", "r²SCAN DFPT permittivity and Born charges with their ground state (14 atoms, 36 k-points, further k-points of its own for the field's response): 20 s on 16 vCPUs (AMD EPYC).", "phono3py and FourPhonon, phonon Boltzmann transport with three-phonon scattering and randomly sampled four-phonon processes, after a fit of force constants to given forces (14 atoms, 567 three-phonon q-points): 3.6 min on 16 vCPUs (AMD EPYC).", "Together these used 4.7 vCPU-hours."]}}